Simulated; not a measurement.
{"material": "amorphous Y₀.₇Sm₀.₃O₁.₅ on GaAs", "family": "amorphous insulators on silicon, germanium and other cubic channels", "design": {"channel": "GaAs", "host": "Y", "guest": "Sm", "share": 0.3, "nitrogen": 0}, "what": "one cell of amorphous Y₀.₇Sm₀.₃O₁.₅", "formula": "Sm12Y28O60", "method": "Quenched from the melt with the learned potential PET-MAD, which also gave the vibrations, and relaxed with its cell in r²SCAN (our DFT code). The gap with vibrations is from one snapshot, so its difference from the gap at rest is noisy. A gap is at Γ. It passes over one filled level for every 20 anions, and up to as many empty ones that are spread over fewer than ten atoms. The optical permittivity is from r²SCAN in VASP.", "check_against_measurements": {"summary": "This method failed its check, against internal photoemission from one group on 12 channels and photoemission from seven groups on silicon. Between channels, a change in the insulator's conduction edge over the channel's valence edge was 0.68 eV off (root mean square), where 0.5 was allowed and predicting no change gives 0.70. A change of insulator was 0.69 eV off for electrons, against 0.64, and 0.87 for holes, against 0.92. Without silica, both were about twice as far off as predicting no change. Against internal photoemission, the conduction edges of insulators other than silica lay 0.5 eV too low on silicon, on average, and 0.5 eV too high on germanium. Barriers for holes were 0.7 eV too high on average, and Al₂O₃'s and HfO₂'s on silicon 0.9 to 2.3 eV too high. Nine of the alloy channels weren't compared, SiGe among them. The channel's gap, which the barrier for electrons subtracts, is unchecked, as are the density, the permittivity and the bonds.", "properties": {}}, "known_limit": "Where our DFT code holds a lanthanide's 4f shell in the core, it uses pslibrary's PAW files with an added f projector. That projector was set by agreement with VASP, so a repeat in VASP isn't wholly independent.", "caveats": ["The learned potential treated Sm as Y. DFT has Sm with its 4f shell in the core, so the edges leave out any 4f levels.", "By our own rule, a cell is partly crystallised if its cations' strongest Bragg peak is over half a perfect crystal's. Glassy ones have 0.15 to 0.4 of it, and some lie between.", "The hybrid's gaps of these glasses can miss those of real films by about 2 eV either way. Silica's is 9.9 eV against a measured 8.9 (Afanas'ev and Stesmans, 2000)."], "quench_ps": 14.1, "partly_crystallised": true, "density_g_cm3": 5.732, "optical_permittivity_zz": 3.889, "gap_ev": {"r2scan": 4.019, "hse06": 4.988, "dielectric_dependent_pbe0": 5.783, "dielectric_dependent_pbe0_with_vibrations": 5.565}, "cations": {"Sm": {"anions_around": 6.167, "median_bond_angstrom": 2.33}, "Y": {"anions_around": 6.107, "median_bond_angstrom": 2.289}}, "largest_force_left_ev_angstrom": 0.041, "structure_from_learned_potential": {"lattice_angstrom": [[11.456, 0.0, 0.0], [0.0, 11.456, 0.0], [0.0, 0.0, 11.456]], "sites_fractional": [["Y", 0.0629, 0.3335, 0.415], ["Y", 0.1965, 0.6255, 0.2314], ["O", 0.3797, 0.0339, 0.654], ["Sm", 0.7925, 0.105, 0.0548], ["Sm", 0.2953, 0.3982, 0.998], ["O", 0.936, 0.2207, 0.9964], ["Y", 0.1862, 0.1229, 0.216], ["Sm", 0.4201, 0.6496, 0.856], ["O", 0.9348, 0.4924, 0.4892], ["O", 0.0002, 0.6774, 0.1569], ["Y", 0.4041, 0.8508, 0.2415], ["O", 0.5178, 0.251, 0.2073], ["Y", 0.8725, 0.6058, 0.0152], ["Sm", 0.0081, 0.3559, 0.1318], ["O", 0.4391, 0.9813, 0.3984], ["O", 0.8129, 0.4949, 0.7105], ["O", 0.6622, 0.4323, 0.4679], ["Y", 0.7331, 0.8482, 0.2233], ["O", 0.5205, 0.5145, 0.7306], ["O", 0.2174, 0.2784, 0.8484], ["Y", 0.2015, 0.395, 0.7078], ["Y", 0.679, 0.1096, 0.7679], ["Y", 0.5324, 0.6183, 0.3941], ["O", 0.232, 0.7989, 0.156], ["O", 0.3373, 0.2851, 0.6331], ["O", 0.5637, 0.2606, 0.7282], ["O", 0.8766, 0.9659, 0.1631], ["O", 0.8344, 0.2294, 0.7171], ["Y", 0.5792, 0.104, 0.3275], ["O", 0.469, 0.516, 0.9807], ["Y", 0.7633, 0.8709, 0.517], ["O", 0.2931, 0.8198, 0.5674], ["Sm", 0.6955, 0.3693, 0.273], ["O", 0.6458, 0.9847, 0.6222], ["Sm", 0.5036, 0.3722, 0.5819], ["Y", 0.6123, 0.8767, 0.9465], ["Y", 0.2559, 0.6481, 0.5138], ["Y", 0.1072, 0.1445, 0.9287], ["O", 0.4562, 0.7736, 0.0283], ["Y", 0.9526, 0.621, 0.6416], ["O", 0.5253, 0.0414, 0.8842], ["O", 0.3926, 0.4946, 0.4695], ["Y", 0.3852, 0.1696, 0.7914], ["Y", 0.9307, 0.5987, 0.3253], ["Sm", 0.278, 0.8998, 0.9938], ["Y", 0.6687, 0.6405, 0.6954], ["O", 0.1569, 0.0471, 0.5537], ["O", 0.7778, 0.9762, 0.8909], ["O", 0.696, 0.234, 0.9402], ["O", 0.2565, 0.5303, 0.8627], ["O", 0.4923, 0.2351, 0.4417], ["O", 0.362, 0.0223, 0.1436], ["O", 0.3023, 0.4804, 0.1728], ["O", 0.2462, 0.2515, 0.3621], ["O", 0.924, 0.9785, 0.5102], ["O", 0.103, 0.6939, 0.4072], ["O", 0.6223, 0.9953, 0.1226], ["Y", 0.4794, 0.8966, 0.5735], ["Sm", 0.393, 0.3702, 0.2999], ["O", 0.4339, 0.2761, 0.9503], ["O", 0.0203, 0.2157, 0.2653], ["Y", 0.93, 0.868, 0.8113], ["O", 0.8976, 0.2293, 0.4648], ["O", 0.724, 0.4899, 0.9584], ["O", 0.2645, 0.0407, 0.8676], ["O", 0.8372, 0.4728, 0.2032], ["Y", 0.8146, 0.367, 0.5698], ["Y", 0.4942, 0.1307, 0.0571], ["O", 0.0772, 0.8321, 0.9439], ["O", 0.7248, 0.7393, 0.0556], ["O", 0.0784, 0.4696, 0.2813], ["O", 0.3513, 0.6928, 0.3455], ["O", 0.1415, 0.5728, 0.6567], ["O", 0.5739, 0.7547, 0.8054], ["O", 0.5674, 0.7474, 0.2545], ["O", 0.5557, 0.4962, 0.2473], ["O", 0.1315, 0.0215, 0.0673], ["O", 0.8206, 0.7502, 0.3675], ["Sm", 0.5758, 0.3879, 0.884], ["Y", 0.3253, 0.1406, 0.5022], ["O", 0.0821, 0.9743, 0.3058], ["O", 0.1769, 0.267, 0.0851], ["O", 0.0649, 0.8023, 0.6762], ["O", 0.9388, 0.6695, 0.8446], ["Y", 0.8502, 0.3525, 0.8767], ["O", 0.7545, 0.1902, 0.2373], ["Y", 0.9857, 0.1331, 0.6218], ["Sm", 0.0882, 0.885, 0.4712], ["Y", 0.1317, 0.6743, 0.8392], ["Sm", 0.0418, 0.8688, 0.1376], ["O", 0.8207, 0.76, 0.6615], ["O", 0.0311, 0.0344, 0.7792], ["O", 0.9853, 0.457, 0.9695], ["O", 0.2877, 0.7874, 0.8305], ["Sm", 0.574, 0.6194, 0.0985], ["O", 0.5921, 0.7328, 0.5389], ["O", 0.7182, 0.9819, 0.3644], ["Y", 0.8956, 0.0826, 0.3338], ["Y", 0.2121, 0.9355, 0.7135], ["O", 0.072, 0.3053, 0.6086]]}, "structure_after_r2scan": {"lattice_angstrom": [[11.739, -0.024, 0.553], [-0.024, 11.251, -0.119], [0.553, -0.119, 11.551]], "sites_fractional": [["Y", 0.0609, 0.3312, 0.419], ["Y", 0.1974, 0.6327, 0.247], ["O", 0.3703, 0.0277, 0.6442], ["Sm", 0.7979, 0.1079, 0.0531], ["Sm", 0.3041, 0.4044, 0.9859], ["O", 0.9416, 0.2354, 0.9926], ["Y", 0.1772, 0.1265, 0.211], ["Sm", 0.4092, 0.6599, 0.8186], ["O", 0.9236, 0.4758, 0.4954], ["O", 0.0259, 0.6603, 0.17], ["Y", 0.3973, 0.8684, 0.2465], ["O", 0.5297, 0.2691, 0.1925], ["Y", 0.8711, 0.6236, 0.02], ["Sm", 0.0167, 0.3758, 0.13], ["O", 0.434, 0.9884, 0.3972], ["O", 0.7785, 0.4794, 0.7214], ["O", 0.6774, 0.4113, 0.4525], ["Y", 0.7235, 0.8558, 0.2298], ["O", 0.5246, 0.5238, 0.7052], ["O", 0.2239, 0.269, 0.8438], ["Y", 0.2157, 0.38, 0.7014], ["Y", 0.6922, 0.1092, 0.7694], ["Y", 0.5033, 0.6414, 0.4024], ["O", 0.2277, 0.814, 0.1762], ["O", 0.3596, 0.2716, 0.6405], ["O", 0.6132, 0.269, 0.692], ["O", 0.8675, 0.9733, 0.1681], ["O", 0.8583, 0.229, 0.7308], ["Y", 0.5758, 0.1131, 0.3125], ["O", 0.4684, 0.5321, 0.9532], ["Y", 0.7612, 0.8746, 0.5155], ["O", 0.3555, 0.7677, 0.63], ["Sm", 0.6939, 0.3857, 0.257], ["O", 0.6409, 0.98, 0.6347], ["Sm", 0.5105, 0.3736, 0.5659], ["Y", 0.6168, 0.8778, 0.9506], ["Y", 0.2419, 0.6518, 0.5389], ["Y", 0.1107, 0.1384, 0.9283], ["O", 0.4579, 0.7968, 0.0465], ["Y", 0.957, 0.6081, 0.6341], ["O", 0.5276, 0.0384, 0.8826], ["O", 0.3712, 0.5008, 0.4793], ["Y", 0.3914, 0.1557, 0.7875], ["Y", 0.9314, 0.5965, 0.3341], ["Sm", 0.2968, 0.9075, 0.0043], ["Y", 0.6754, 0.645, 0.681], ["O", 0.1637, 0.0092, 0.5524], ["O", 0.7792, 0.974, 0.8832], ["O", 0.6949, 0.2337, 0.9364], ["O", 0.2604, 0.5221, 0.8413], ["O", 0.4716, 0.2404, 0.4223], ["O", 0.3625, 0.0467, 0.1459], ["O", 0.3134, 0.4992, 0.1654], ["O", 0.2387, 0.2424, 0.3535], ["O", 0.9115, 0.9849, 0.5309], ["O", 0.089, 0.6769, 0.4319], ["O", 0.6198, 0.0092, 0.1267], ["Y", 0.4888, 0.9058, 0.5618], ["Sm", 0.3858, 0.3743, 0.2967], ["O", 0.4474, 0.281, 0.9277], ["O", 0.0106, 0.2276, 0.2629], ["Y", 0.925, 0.8535, 0.8054], ["O", 0.9127, 0.2203, 0.4857], ["O", 0.7254, 0.4906, 0.982], ["O", 0.2671, 0.0328, 0.8624], ["O", 0.8489, 0.4922, 0.198], ["Y", 0.7944, 0.3458, 0.5798], ["Y", 0.5063, 0.1496, 0.047], ["O", 0.9935, 0.789, 0.9647], ["O", 0.7186, 0.7475, 0.0616], ["O", 0.0848, 0.47, 0.29], ["O", 0.3325, 0.7176, 0.3681], ["O", 0.1267, 0.5435, 0.6629], ["O", 0.5896, 0.744, 0.8187], ["O", 0.5538, 0.7646, 0.2642], ["O", 0.544, 0.5144, 0.2613], ["O", 0.1296, 0.0116, 0.0629], ["O", 0.8463, 0.7757, 0.3473], ["Sm", 0.596, 0.4058, 0.858], ["Y", 0.3082, 0.1425, 0.5025], ["O", 0.0587, 0.9901, 0.309], ["O", 0.1803, 0.2668, 0.0795], ["O", 0.0831, 0.7797, 0.6722], ["O", 0.9192, 0.6469, 0.8204], ["Y", 0.8577, 0.3624, 0.8813], ["O", 0.7537, 0.1958, 0.2429], ["Y", 0.9997, 0.1257, 0.6299], ["Sm", 0.0612, 0.8782, 0.4642], ["Y", 0.1073, 0.6415, 0.8521], ["Sm", 0.0287, 0.8608, 0.1468], ["O", 0.8337, 0.7557, 0.6383], ["O", 0.0405, 0.0179, 0.786], ["O", 0.0006, 0.4809, 0.9557], ["O", 0.2473, 0.7769, 0.8638], ["Sm", 0.558, 0.6234, 0.093], ["O", 0.6087, 0.7369, 0.5267], ["O", 0.702, 0.9901, 0.3761], ["Y", 0.8871, 0.0935, 0.3378], ["Y", 0.2169, 0.9159, 0.7173], ["O", 0.1264, 0.2652, 0.5855]]}, "run_times": ["r²SCAN and HSE06 on the channel's crystal in our DFT code (8 atoms): 46 s on 16 vCPUs (Intel Xeon).", "melt, quench and vibrations of the glass with PET-MAD, 6 runs (100 atoms): 1,070 to 2,047 s each on 4 vCPUs (AMD EPYC, Intel Xeon).", "r²SCAN relaxation of the glass in our DFT code, 6 runs (100 atoms): 304 to 587 s each on 16 vCPUs (AMD EPYC, Intel Xeon).", "levels of the glass in our DFT code, once with HSE06 and twice with dielectric-dependent PBE0, 6 runs (100 atoms): 270 to 549 s each on 16 vCPUs (AMD EPYC, Intel Xeon).", "melt and quench of the insulator on the channel with PET-MAD, 10 runs (225 atoms): 669 to 1,077 s each on 16 vCPUs (AMD EPYC, Intel Xeon).", "r²SCAN relaxation of the stack in our DFT code, 10 runs (225 atoms): 293 to 759 s each on 16 vCPUs (AMD EPYC, Intel Xeon)."]}